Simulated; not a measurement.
{"formula": "CsNaGeF6", "space_group": "Pbcm", "property": "Bader charges", "method": {"name": "r²SCAN, with Bader's analysis of the density", "program": "our DFT code", "known_error": "In our tests on over 100 crystals, our DFT code's and VASP's mean charges of an element differed by 0.01 e in the median, and by about 0.3 e at most, in perchlorates, where our DFT code's match a calculation with all the electrons."}, "notes": ["A Bader charge is not an oxidation state: in a salt it's usually smaller, and in an alloy it also counts how the atoms share the space.", "Our own script averages the atoms' charges, and gives any maximum of the density on a bond between two like atoms of a non-metal or metalloid to those atoms.", "The remaining notes are on the crystal's structure and ground state.", "The gap of a halide in r²SCAN is typically 25 to 35% too narrow, by our tests."], "structure": {"cell": {"a": 6.487, "b": 10.817, "c": 8.219}, "sites": [["Cs", "4c", 0.1683, 0.25, 0], ["Na", "4d", 0.2973, 0.5696, 0.25], ["Ge", "4d", 0.2705, 0.9221, 0.25], ["F", "4d", -0.0036, 0.4704, 0.25], ["F", "4d", 0.1862, 0.7631, 0.25], ["F", "4d", 0.3538, 0.0824, 0.25], ["F", "4d", 0.4611, 0.3765, 0.25], ["F", "8e", 0.2681, 0.5768, 0.5313]], "relaxed_in": "r²SCAN", "starting_structure": "a calculated one from the Materials Cloud three-dimensional crystals database, as copied in the data set Massive Atomic Diversity"}, "values": {"mean_charges_e": {"Cs": 0.95, "Na": 0.92, "Ge": 2.8, "F": -0.78}, "mean_basin_volumes_Å3": {"Cs": 34.8, "Na": 8.2, "Ge": 5.4, "F": 15.8}}, "ground_state": {"method": "r²SCAN", "program": "our DFT code", "energy_above_hull_meV_per_atom": 1, "magnetic_order": "none"}, "run_times": {"this_property": ["Our DFT code, r²SCAN single point with Bader charges (36 atoms, 72 k-points): 19 s on 16 vCPUs (AMD EPYC)."]}}